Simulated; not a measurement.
{"material": "amorphous SiO₂/largely crystalline HfO₂ with an oxide layer of 50% Ga and 50% Y", "family": "dipole layers between amorphous silica and largely crystalline hafnia", "design": {"dopant": "Ga", "codopant": "Y", "share": 50}, "added_cations_1e14_per_cm2": {"Ga": 3.63, "Y": 3.63}, "method": "Learned potentials made this structure. NEP89 quenched the two films, and PET-MAD relaxed them, and then, with every mass set to 25 u, melted the middle of the stack at 5000 K, held it at 3200 K for 4.5 ps, cooled it to 1400 K in 9 ps and then to 100 K, and relaxed it. r²SCAN at 500 eV (PAW, Γ point, dipole correction) then relaxed it for up to 12 steps, towards 0.12 eV/Å. Atoms tagged 0 stayed where the potentials put them, and those tagged 2 moved as one body. The undoped stacks' and crystalline oxides' values were calculated beforehand in the DFT code, with the same PAW files. A threshold shift is the vacuum step of a blank, which is the same stack with a layer of HfO₂, less this stack's.", "check_against_measurements": "This method missed its check: for six elements, differences between mean shifts were 0.32 V off, where 0.25 was allowed and predicting no change gives 0.44. That supports a large change's direction, and not its size. The other quantities are unchecked. No measured shift was compared for Ga. Measured with Y alone, in other stacks: −0.14 V for 0.1 nm of its oxide, and −0.22 V for 0.7 nm (Zheng et al., IEEE Transactions on Electron Devices, 2022).", "limits": "There is no silicon channel, gate metal or fixed charge, and the layer was put at the interface by hand. The potentials have no explicit long-range electrostatics. PET-MAD's energies favour large dipoles more than r²SCAN's do, so it probably exaggerates differences between layers. The slab's free faces can set its gap. The melt's height is fixed by an assumed volume for each oxide, which the added thickness mostly repeats.", "note": "This is one small glass. Its step scatters from glass to glass by 0.6 to 1.2 V, depending on the layer, so only the mean of many is a prediction. A state's shares are as the DFT code divides it among the atoms, and another division would give other shares.", "zero_of_the_shifts": "The blank only adds HfO₂ to HfO₂, which should shift nothing, yet its vacuum step lies 0.26 ± 0.05 V from that of the stack with no layer, for an unknown cause. So the zero of these shifts is unsure by about that much, and those from the blank were mostly more negative than the measured ones. This layer's mean shift is negative from the blank and positive from the stack with no layer, so the calculation doesn't show which way it moves a threshold.", "threshold_shift_of_all_cells_V": {"mean": -0.249, "standard_error": 0.071, "cells": 126, "mean_from_the_stack_with_no_layer": 0.009}, "r2SCAN": {"vacuum_step_hafnia_less_silica_eV": -0.579, "slab_gap_eV": 4.181, "highest_filled_state_shares": {"Si": 0.0, "O": 0.96, "Hf": 0.04, "Ga": 0.0, "Y": 0.0}, "lowest_empty_state_shares": {"Si": 0.32, "O": 0.58, "Hf": 0.04, "Ga": 0.03, "Y": 0.03}, "threshold_shift_V": -0.949, "largest_force_left_eV_per_angstrom": 0.121, "dopants": {"Ga": {"effective_coordination_number": 4.03, "oxygen_bond_angstrom": 1.87, "share_of_its_oxygens_on_Si": 0.4, "share_of_its_oxygens_on_Hf": 0.6}, "Y": {"effective_coordination_number": 5.75, "oxygen_bond_angstrom": 2.298, "share_of_its_oxygens_on_Si": 0.41, "share_of_its_oxygens_on_Hf": 0.59}}, "Si_O_Si_bridges": 40, "oxygens_on_one_Si": 15, "O_O_bonds": 0}, "structure_from_the_learned_potentials": {"cell_angstrom": [10.5, 10.5, 29.0], "elements": "Si O O O O O O O O O Si O Si O O Si Si Si O O O O Si O O O O O Si O O Si O O O Si Si O O O O O O O O Si O Si O O Si Si Si O Si Si Si Si O O Si O O Si O O O Si O O Si O O O Hf Hf Hf O O Hf Hf O O O O Hf O O O Hf O O Hf O O O Hf O O Hf Hf Hf O Hf O O O O Hf O Hf O O O Hf Hf O O O O Hf O Hf O Hf O O O O Hf O O O O O O O Hf O O O O Hf Hf O O O O O O O Ga Y O O O Ga Y Y O Y O Ga Ga", "tags": "10111111100010110000100100100100111111000100100010111111100011001100011121121111111122221112121212122121122122222111212221212212122211211121122211111111111111111111", "positions_angstrom": [[8.347, 7.59, 12.828], [1.604, 3.578, 8.646], [8.91, 1.7, 9.685], [1.749, 3.213, 11.253], [7.262, 8.521, 12.082], [7.964, 9.803, 9.968], [9.394, 2.056, 12.274], [3.972, 5.822, 10.8], [5.365, 9.161, 10.485], [5.848, 6.997, 9.009], [1.526, 3.075, 7.113], [8.261, 9.441, 5.382], [8.618, 2.67, 10.984], [1.726, 1.472, 7.048], [10.279, 8.907, 16.319], [0.316, 7.406, 16.177], [8.939, 3.014, 6.028], [4.393, 4.19, 7.055], [9.164, 0.213, 7.505], [5.529, 4.785, 5.997], [4.826, 2.685, 12.859], [5.599, 0.946, 6.211], [9.341, 0.075, 5.887], [1.042, 1.067, 9.591], [7.541, 5.536, 7.566], [2.897, 3.779, 6.45], [7.052, 2.874, 11.405], [0.413, 10.182, 5.626], [8.28, 0.438, 8.826], [2.7, 1.638, 13.859], [4.138, 5.215, 8.288], [7.196, 8.347, 6.014], [8.49, 0.879, 16.128], [8.535, 6.13, 12.162], [0.53, 9.043, 10.469], [0.691, 8.77, 12.089], [1.44, 9.946, 9.475], [6.335, 0.499, 11.935], [1.435, 9.415, 7.866], [3.192, 10.084, 5.977], [8.231, 4.339, 5.325], [1.869, 7.311, 15.636], [5.116, 2.912, 7.751], [6.744, 0.899, 8.54], [8.509, 6.634, 9.648], [7.1, 5.345, 6.007], [7.702, 2.66, 7.052], [7.386, 6.855, 8.51], [2.898, 9.985, 10.159], [7.171, 6.848, 5.326], [1.403, 2.578, 9.905], [4.379, 6.379, 9.37], [1.786, 0.358, 14.053], [9.157, 4.12, 10.494], [4.134, 9.195, 9.483], [9.31, 5.729, 10.768], [6.759, 9.678, 11.096], [1.708, 10.411, 6.609], [7.702, 8.119, 7.544], [9.097, 1.572, 5.236], [6.289, 2.011, 12.569], [2.639, 4.24, 13.852], [4.488, 10.1, 8.206], [6.295, 1.896, 7.349], [0.373, 6.017, 10.902], [2.646, 9.689, 14.798], [5.653, 8.899, 6.032], [4.717, 10.113, 6.597], [10.487, 3.394, 6.539], [1.176, 10.212, 12.698], [3.668, 2.943, 14.011], [3.523, 7.75, 9.082], [4.734, 5.958, 23.763], [2.366, 7.862, 18.554], [6.962, 4.248, 19.353], [6.173, 9.461, 22.237], [1.871, 0.703, 19.413], [2.075, 0.227, 17.418], [7.721, 7.391, 14.308], [8.647, 1.913, 18.05], [0.364, 7.736, 19.383], [7.349, 0.511, 18.562], [7.214, 8.278, 17.108], [0.526, 5.914, 20.171], [2.292, 5.96, 23.712], [0.922, 2.46, 22.232], [9.984, 9.46, 23.763], [5.058, 0.711, 21.946], [4.802, 7.581, 18.101], [9.112, 1.879, 14.258], [4.428, 7.202, 14.189], [10.307, 7.71, 21.949], [4.081, 7.99, 19.966], [5.059, 7.709, 21.95], [10.21, 3.826, 17.352], [10.308, 4.211, 21.947], [6.03, 7.385, 15.299], [2.292, 2.461, 23.705], [6.28, 6.052, 20.157], [8.838, 4.209, 23.34], [6.175, 2.46, 22.242], [0.14, 4.144, 19.261], [9.984, 5.96, 23.763], [7.268, 7.554, 19.048], [4.993, 4.211, 18.45], [5.058, 4.209, 21.949], [2.334, 0.708, 21.75], [0.302, 6.673, 17.636], [0.923, 5.961, 22.237], [2.292, 9.464, 23.71], [3.586, 4.208, 23.338], [7.543, 2.463, 23.719], [7.586, 4.206, 21.756], [9.013, 8.294, 19.311], [3.416, 3.906, 19.794], [6.864, 10.198, 16.694], [7.586, 0.715, 21.756], [2.09, 4.397, 18.418], [7.585, 7.71, 21.755], [4.733, 9.459, 23.761], [3.586, 0.708, 23.335], [1.145, 2.584, 20.094], [6.172, 5.959, 22.239], [7.333, 3.338, 17.451], [3.587, 7.708, 23.339], [7.543, 9.463, 23.71], [3.589, 9.92, 19.569], [2.336, 4.212, 21.751], [0.963, 9.532, 20.135], [8.837, 7.709, 23.339], [9.986, 2.459, 23.76], [10.307, 0.709, 21.945], [5.944, 9.157, 20.065], [6.13, 2.476, 20.143], [4.733, 2.457, 23.764], [5.473, 9.332, 15.525], [5.115, 0.35, 17.525], [5.356, 0.678, 19.483], [7.543, 5.961, 23.712], [10.144, 6.197, 15.314], [6.251, 5.482, 15.963], [2.335, 7.71, 21.755], [0.923, 9.46, 22.235], [8.838, 0.71, 23.34], [1.847, 7.68, 12.578], [4.334, 2.987, 15.485], [7.138, 1.964, 13.946], [9.594, 3.583, 14.878], [3.568, 5.979, 19.937], [8.848, 3.227, 19.591], [0.464, 0.836, 14.948], [0.347, 0.093, 16.694], [8.444, 4.958, 16.275], [8.03, 5.767, 18.37], [9.776, 8.39, 12.772], [3.621, 1.914, 19.491], [4.922, 4.332, 16.564], [2.195, 5.356, 11.833], [3.616, 9.331, 16.959], [10.404, 0.949, 18.275], [1.337, 4.692, 15.844], [3.398, 5.43, 16.473], [2.805, 7.932, 14.149], [3.187, 6.238, 18.069]]}, "structure_after_r2SCAN": {"cell_angstrom": [10.5, 10.5, 29.0], "elements": "Si O O O O O O O O O Si O Si O O Si Si Si O O O O Si O O O O O Si O O Si O O O Si Si O O O O O O O O Si O Si O O Si Si Si O Si Si Si Si O O Si O O Si O O O Si O O Si O O O Hf Hf Hf O O Hf Hf O O O O Hf O O O Hf O O Hf O O O Hf O O Hf Hf Hf O Hf O O O O Hf O Hf O O O Hf Hf O O O O Hf O Hf O Hf O O O O Hf O O O O O O O Hf O O O O Hf Hf O O O O O O O Ga Y O O O Ga Y Y O Y O Ga Ga", "tags": "10111111100010110000100100100100111111000100100010111111100011001100011121121111111122221112121212122121122122222111212221212212122211211121122211111111111111111111", "positions_angstrom": [[8.453, 7.61, 12.865], [1.604, 3.578, 8.646], [8.969, 1.754, 9.529], [1.754, 3.281, 11.23], [7.342, 8.568, 12.167], [8.005, 9.834, 9.996], [9.592, 2.136, 12.024], [4.025, 5.817, 10.8], [5.418, 9.157, 10.502], [5.848, 6.997, 9.009], [1.526, 3.075, 7.113], [8.261, 9.441, 5.382], [8.728, 2.746, 10.801], [1.726, 1.472, 7.048], [10.555, 9.078, 15.959], [0.707, 7.603, 15.891], [8.939, 3.014, 6.028], [4.393, 4.19, 7.055], [9.164, 0.213, 7.505], [5.529, 4.785, 5.997], [5.057, 2.853, 12.687], [5.599, 0.946, 6.211], [9.341, 0.075, 5.887], [1.102, 1.071, 9.598], [7.541, 5.536, 7.566], [2.897, 3.779, 6.45], [7.183, 2.896, 11.247], [0.413, 10.182, 5.626], [8.28, 0.438, 8.826], [2.888, 1.772, 13.376], [4.138, 5.215, 8.288], [7.196, 8.347, 6.014], [8.905, 1.08, 15.844], [8.593, 6.164, 12.138], [0.541, 9.016, 10.383], [0.753, 8.798, 11.998], [1.475, 9.948, 9.458], [6.398, 0.541, 11.902], [1.435, 9.415, 7.866], [3.192, 10.084, 5.977], [8.231, 4.339, 5.325], [2.309, 7.752, 15.554], [5.116, 2.912, 7.751], [6.744, 0.899, 8.54], [8.51, 6.704, 9.64], [7.1, 5.345, 6.007], [7.702, 2.66, 7.052], [7.386, 6.855, 8.51], [2.929, 9.978, 10.162], [7.171, 6.848, 5.326], [1.416, 2.59, 9.91], [4.392, 6.377, 9.367], [1.964, 0.532, 13.706], [9.22, 4.216, 10.342], [4.178, 9.197, 9.501], [9.348, 5.804, 10.722], [6.811, 9.681, 11.135], [1.708, 10.411, 6.609], [7.702, 8.119, 7.544], [9.097, 1.572, 5.236], [6.46, 2.076, 12.454], [2.793, 4.32, 13.63], [4.488, 10.1, 8.206], [6.295, 1.896, 7.349], [0.398, 6.133, 10.83], [2.938, 9.934, 14.384], [5.653, 8.899, 6.032], [4.717, 10.113, 6.597], [10.487, 3.394, 6.539], [1.206, 10.293, 12.487], [3.827, 3.043, 13.744], [3.548, 7.755, 9.1], [5.019, 6.28, 23.321], [2.668, 8.26, 18.142], [7.178, 4.559, 18.906], [6.457, 9.783, 21.794], [2.151, 1.025, 18.994], [2.282, 0.56, 17.0], [7.972, 7.36, 14.393], [8.944, 2.232, 17.734], [0.78, 8.044, 19.034], [7.596, 0.842, 18.179], [7.457, 8.644, 16.923], [0.881, 6.204, 19.775], [2.577, 6.282, 23.27], [1.207, 2.782, 21.789], [10.269, 9.782, 23.321], [5.343, 1.033, 21.503], [4.975, 7.824, 17.288], [9.371, 2.082, 13.998], [4.7, 7.43, 14.046], [10.592, 8.032, 21.506], [4.437, 8.228, 19.433], [5.344, 8.031, 21.508], [10.334, 3.978, 16.993], [10.593, 4.533, 21.505], [6.142, 7.598, 15.346], [2.577, 2.782, 23.262], [6.462, 6.435, 19.69], [9.123, 4.53, 22.898], [6.46, 2.782, 21.799], [0.326, 4.487, 18.865], [10.269, 6.281, 23.321], [7.734, 7.901, 18.801], [5.222, 4.43, 18.063], [5.343, 4.531, 21.507], [2.618, 1.03, 21.307], [0.625, 6.872, 17.346], [1.208, 6.283, 21.795], [2.577, 9.786, 23.268], [3.871, 4.53, 22.895], [7.828, 2.785, 23.277], [7.871, 4.527, 21.314], [9.46, 8.67, 18.929], [3.561, 4.221, 19.294], [7.151, 10.518, 16.314], [7.87, 1.037, 21.314], [2.211, 4.545, 17.909], [7.87, 8.032, 21.313], [5.018, 9.781, 23.318], [3.871, 1.03, 22.892], [1.394, 2.921, 19.676], [6.457, 6.281, 21.797], [7.604, 3.631, 17.072], [3.872, 8.03, 22.896], [7.828, 9.785, 23.268], [3.925, 10.184, 19.111], [2.621, 4.533, 21.308], [1.299, 9.864, 19.737], [9.122, 8.031, 22.897], [10.271, 2.78, 23.318], [10.592, 1.031, 21.503], [6.267, 9.402, 19.58], [6.423, 2.785, 19.72], [5.018, 2.779, 23.321], [5.838, 9.623, 15.129], [5.397, 0.714, 17.086], [5.636, 1.004, 19.043], [7.828, 6.283, 23.27], [10.668, 6.362, 14.98], [6.433, 5.597, 15.673], [2.62, 8.031, 21.312], [1.208, 9.782, 21.793], [9.123, 1.031, 22.897], [1.967, 7.769, 12.465], [4.419, 3.034, 15.25], [7.365, 2.043, 13.801], [9.812, 3.832, 14.5], [3.77, 6.291, 19.271], [9.082, 3.525, 19.255], [0.73, 1.102, 14.652], [0.492, 0.305, 16.387], [8.667, 5.278, 15.839], [8.4, 6.069, 18.047], [9.876, 8.41, 12.734], [3.888, 2.225, 19.052], [5.093, 4.455, 16.197], [2.197, 5.433, 11.76], [3.871, 9.755, 16.49], [10.657, 1.198, 17.982], [1.523, 4.626, 15.606], [3.558, 5.52, 16.025], [3.085, 8.127, 13.895], [3.352, 6.671, 17.386]]}, "run_times": ["melt and quench of 2 cells with the learned potential PET-MAD, 64 runs (164 atoms): 1,965 to 5,488 s each on 4 vCPUs (AMD EPYC, Intel Xeon).", "r²SCAN relaxation, 127 runs (164 atoms): 103 to 983 s each on 16 vCPUs (AMD EPYC, Intel Xeon).", "HSE06 single point, 4 runs (164 atoms): 441 to 606 s each on 16 vCPUs (AMD EPYC)."]}